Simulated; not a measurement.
{"reaction": "GeCl3(OEt) → GeHCl3 + MeCHO", "what": "β-Hydride elimination from OEt in trichloro(ethoxy)germane, in the gas", "ligands": {"OEt": "ethoxo"}, "about": "Each species is calculated as one uncharged molecule in vacuum, in its lowest form found, whatever its form in a real solid, liquid or vapour. Molecules are chosen to fill series, and some have never been made.", "series": ["β-Hydride elimination from OEt in MCl3(OEt), in the gas", "β-Hydride elimination from X in GeCl3X, in the gas", "β-Hydride elimination from OEt in Ge(OEt)Z3, in the gas"], "method": {"program": "The DFT code, in Gaussian basis sets, with all electrons and scalar relativity (X2C).", "structures": "Shapes, conformers and spins were searched with the learned potential OrbMol-v2. The lowest few of each spin were then relaxed in PBE0-D3(BJ), which also gave the harmonic vibrations. That used x2c-TZVPPall on C and H, and the energies' basis on other atoms.", "energies": "Single points on those structures, each with a search for lower electronic states, in x2c-TZVPPall (quadruple zeta from K on) with added diffuse functions, and with no counterpoise correction. Open shells are unrestricted, and so is a singlet where that lowers it. Each species has the spin that is lowest in ωB97M-V, which is the main method. ωB97M(2) is a double hybrid.", "CCSD(T)": "On restricted Hartree–Fock orbitals, in x2c-TZVPPall, plus MP2's change on going to x2c-QZVPPall with added diffuse functions. Hf to Hg instead have cc-pwCVTZ-PP and cc-pwCVQZ-PP, with core potentials. The valence is correlated, with any shells just under it, and the rest is frozen. It isn't extrapolated to a complete basis.", "thermal_terms": "An ideal gas at 1 bar, of rigid rotors with PBE0-D3(BJ)'s unscaled harmonic vibrations. The entropy of modes under about 100 cm⁻¹ is damped by Grimme's formula. Only one conformer counts, so entropies and free energies of floppy molecules are rough. All the methods share these terms, and the spin–orbit shift.", "charges_and_bond_orders": "Intrinsic charges and spin populations come from the DFT code's own form of intrinsic atomic orbitals, and bond orders are Wiberg–Mayer indices in similar orbitals.", "spin_orbit_coupling": "Only degenerate radicals' first-order lowering is counted, from their PBE0 orbitals, or for a free atom from the DFT code's built-in PBE atom."}, "check_against_measurements": "This kind of step is unchecked, as the check had no such case. On 16 measured enthalpies of reductive elimination (of H2, CH4, SiH4 or a halogen, mostly from groups 13 and 14), ωB97M-V is off by a mean of 11 kJ/mol (3.7%), and passes the marks that were set beforehand.", "check_of_the_search": "Of 139 random reactions that were searched again, with 2.5 times the effort and other random starts, 0 of 263 species and 2 of 32 saddles came out over 4 kJ/mol lower. The largest fall in a barrier was 41 kJ/mol (13%). The reaction enthalpies moved by a mean of 0.1 kJ/mol (0.04%). That leaves out 1 whose repeat hadn't ended.", "products_less_reactants": {"enthalpy_at_298_K_kJ_per_mol": {"ωB97M-V": 98.3, "PBE0-D3(BJ)": 102.3, "r²SCAN-D4": 102.5, "ωB97M(2)": 102.9, "CCSD(T)": 102.9}, "agreement": "The 5 values agree on its sign. They span 5 kJ/mol, or 5% of ωB97M-V's.", "its_parts_kJ_per_mol": {"ωB97M-V electronic energy": 116.2, "spin–orbit shift": 0.0, "PBE0-D3(BJ) zero-point energy": -19.0, "heating to 298 K": 1.0}, "PBE0-D3(BJ)_entropy_at_298_K_J_per_mol_K": 168, "ωB97M-V_Gibbs_energy_at_1_bar_kJ_per_mol": {"298 K": 48, "500 K": 12, "700 K": -24}, "D3(BJ)_dispersion's_part_of_PBE0's_value_kJ_per_mol": 10.1}, "barrier": {"path": "One step, in the reactant's spin, in which a hydrogen moves from the ligand's β carbon to the centre, through a four-membered ring. No other mechanism was searched, and one may be faster.", "search": "It's the lowest found in 16 tries with the learned potential OrbMol-v2, refined in PBE0-D3(BJ). It was followed downhill to both sides in PBE0-D3(BJ) too.", "check_against_measurements": "This reaction counts as unchecked, as the check had too few cases like it. A check on 9 measured activation energies (of β-hydride elimination from alkyls of B, Al and Ga, and of the decay of SiH4, Si2H6 and GeH4) missed its marks, as only 5 gave a saddle in PBE0. With ωB97M-V added for such saddles, 9 of the same cases give one, and ωB97M-V is off by a mean of 10 kJ/mol (6.3%), and most on Si2H6, whose saddle lies under its products. Its changes between like molecules are 83% off, and too few are clear for a verdict.", "from_the_separate_reactants_to_the_saddle_without_tunnelling": {"enthalpy_at_298_K_kJ_per_mol": {"ωB97M-V": 275.0, "PBE0-D3(BJ)": 265.3, "r²SCAN-D4": 256.0, "ωB97M(2)": 283.2, "CCSD(T)": 286.7}, "agreement": "The 5 values agree on its sign. They span 31 kJ/mol, or 11% of ωB97M-V's.", "its_parts_kJ_per_mol": {"ωB97M-V electronic energy": 292.5, "spin–orbit shift": 0.0, "PBE0-D3(BJ) zero-point energy": -17.6, "heating to 298 K": 0.1}, "PBE0-D3(BJ)_entropy_at_298_K_J_per_mol_K": 10, "ωB97M-V_Gibbs_energy_at_1_bar_kJ_per_mol": {"298 K": 272, "500 K": 270, "700 K": 268}, "D3(BJ)_dispersion's_part_of_PBE0's_value_kJ_per_mol": -1.8}, "saddle_in_PBE0-D3(BJ)": {"imaginary_wavenumber_cm⁻¹": 575, "breaking": [{"bond": "C–H", "length_Å": 1.775, "order": 0.19}, {"bond": "Ge–O", "length_Å": 2.025, "order": 0.37}], "forming": [{"bond": "Ge–H", "length_Å": 1.642, "order": 0.56}], "moving_hydrogen's_intrinsic_charge_e": -0.14, "centre's_intrinsic_charge_e": 1.05, "atoms_Å": "Ge 0.000 0.000 0.000; Cl -0.502 0.617 -2.020; Cl -0.401 1.232 1.723; Cl 2.139 0.309 -0.130; C -1.569 -2.947 1.415; C -0.808 -2.300 0.332; O 0.393 -1.922 0.500; H -1.272 -2.564 2.389; H -1.321 -4.017 1.370; H -2.642 -2.852 1.254; H -1.199 -2.423 -0.686; H -1.491 -0.671 0.152"}}, "rates": {"method": "Transition-state theory for this one path, with no tunnelling or recrossing. It's capped where the step or its reverse would outrun the collisions of hard spheres 5 Å across. It's the forward rate alone, in the high-pressure limit, so a small molecule at a reactor's pressure can be far slower, and a surface far faster. The rates aren't checked against measurements, and an error of 10 kJ/mol changes one 8-fold at 300 °C. The methods share their entropies, whose error can be tenfold too, and isn't in the spread.", "200 °C": {"log10_of_the_rate_per_s": {"ωB97M-V": -16.8, "PBE0-D3(BJ)": -15.8, "r²SCAN-D4": -14.8, "ωB97M(2)": -17.8, "CCSD(T)": -18.1}, "spread_across_methods_in_powers_of_ten": 3.4, "in_ωB97M-V": {"set_by": "the saddle", "ΔH_kJ_per_mol": 275, "log10_of_the_prefactor_of_exp(−ΔH/RT)_per_s": 13.5}}, "300 °C": {"log10_of_the_rate_per_s": {"ωB97M-V": -11.5, "PBE0-D3(BJ)": -10.6, "r²SCAN-D4": -9.7, "ωB97M(2)": -12.2, "CCSD(T)": -12.5}, "spread_across_methods_in_powers_of_ten": 2.8, "in_ωB97M-V": {"set_by": "the saddle", "ΔH_kJ_per_mol": 275, "log10_of_the_prefactor_of_exp(−ΔH/RT)_per_s": 13.6}}, "400 °C": {"log10_of_the_rate_per_s": {"ωB97M-V": -7.7, "PBE0-D3(BJ)": -6.9, "r²SCAN-D4": -6.2, "ωB97M(2)": -8.3, "CCSD(T)": -8.6}, "spread_across_methods_in_powers_of_ten": 2.4, "in_ωB97M-V": {"set_by": "the saddle", "ΔH_kJ_per_mol": 275, "log10_of_the_prefactor_of_exp(−ΔH/RT)_per_s": 13.6}}}, "species": [{"species": "GeCl3(OEt)", "name": "trichloro(ethoxy)germane", "formula": "C2H5Cl3GeO", "spin": "singlet", "starts_relaxed": {"by the learned potential": 24, "by DFT, until clearly higher": 3}, "in_PBE0-D3(BJ)": {"bonds_to_the_centre": [{"ligand": "Cl", "count": 2, "distances_Å": {"Ge–Cl": 2.125}, "bond_order": 0.87, "relaxed_force_constant_N_per_m": 261, "ligand's_intrinsic_charge_e": -0.29}, {"ligand": "Cl", "count": 1, "distances_Å": {"Ge–Cl": 2.106}, "bond_order": 0.92, "relaxed_force_constant_N_per_m": 284, "ligand's_intrinsic_charge_e": -0.26}, {"ligand": "OEt", "count": 1, "distances_Å": {"Ge–O": 1.736}, "bond_order": 0.81, "relaxed_force_constant_N_per_m": 432, "ligand's_intrinsic_charge_e": -0.37}], "angles_degrees": {"Cl–Ge–Cl": [108, 110], "Cl–Ge–O": [107, 111]}, "centre's_charge_e": {"intrinsic": 1.2, "Bader": 2.12}, "dipole_moment_D": 1.93, "highest_filled_level_eV": -8.81, "orbital_gap_eV": 6.96, "zero_point_energy_kJ_per_mol": 197.0, "entropy_at_298_K_J_per_mol_K": 424, "strongest_harmonic_infrared_bands_[cm⁻¹,km/mol]": [[442, 91], [462, 92], [718, 47], [947, 59], [1090, 202]], "atoms_Å": "Ge 0.000 0.000 0.000; Cl -0.523 -0.003 -2.059; Cl -0.976 1.648 0.918; Cl 2.088 0.167 0.226; C -1.963 -3.201 1.453; C -1.845 -1.871 0.755; O -0.467 -1.492 0.755; H -1.605 -3.128 2.481; H -1.376 -3.960 0.935; H -3.006 -3.521 1.471; H -2.208 -1.942 -0.276; H -2.438 -1.109 1.272"}}, {"species": "GeHCl3", "name": "trichlorogermane", "formula": "HCl3Ge", "spin": "singlet", "starts_relaxed": {"by the learned potential": 16, "by DFT, until clearly higher": 3}, "in_PBE0-D3(BJ)": {"bonds_to_the_centre": [{"ligand": "H", "count": 1, "distances_Å": {"Ge–H": 1.516}, "bond_order": 0.87, "relaxed_force_constant_N_per_m": 286, "ligand's_intrinsic_charge_e": -0.07}, {"ligand": "Cl", "count": 3, "distances_Å": {"Ge–Cl": 2.123}, "bond_order": 0.9, "relaxed_force_constant_N_per_m": 267, "ligand's_intrinsic_charge_e": -0.28}], "angles_degrees": {"Cl–Ge–Cl": [108], "Cl–Ge–H": [110, 111]}, "centre's_charge_e": {"intrinsic": 0.92, "Bader": 1.84}, "dipole_moment_D": 1.48, "highest_filled_level_eV": -9.39, "orbital_gap_eV": 7.68, "zero_point_energy_kJ_per_mol": 32.2, "entropy_at_298_K_J_per_mol_K": 329, "strongest_harmonic_infrared_bands_[cm⁻¹,km/mol]": [[178, 7], [416, 12], [444, 189], [702, 101], [2209, 36]], "atoms_Å": "Ge 0.000 0.000 0.000; H 1.104 -0.833 -0.620; Cl 0.609 2.025 0.188; Cl -0.490 -0.735 1.931; Cl -1.747 -0.065 -1.206"}}, {"species": "MeCHO", "name": "acetaldehyde", "formula": "C2H4O", "smiles": "CC=O", "spin": "singlet"}], "run_times": ["search over shapes, conformers and spins, with the learned potential OrbMol-v2, 3 runs (5 to 12 atoms): 15 to 62 s each on 4 vCPUs (AMD EPYC).", "PBE0-D3(BJ) relaxations and vibrations, in the DFT code (12 atoms): 251 s on 8 vCPUs (AMD EPYC).", "single points in four functionals, with PBE0's charges and bond orders, in the DFT code, 2 runs (12 atoms): 76 to 85 s each on 8 vCPUs (AMD EPYC).", "PBE0-D3(BJ) relaxations and vibrations, in the DFT code, 2 runs (5 to 7 atoms): 23 to 222 s each on 4 vCPUs (AMD EPYC).", "single points in four functionals, with PBE0's charges and bond orders, in the DFT code, 2 runs (5 to 7 atoms): 18 to 49 s each on 4 vCPUs (AMD EPYC).", "CCSD(T) in a triple-zeta basis, and MP2 in a quadruple-zeta one, in the DFT code, 2 runs (12 atoms): 112 to 179 s each on 16 vCPUs (AMD EPYC).", "CCSD(T) in a triple-zeta basis, and MP2 in a quadruple-zeta one, in the DFT code (5 atoms): 20 s on 8 vCPUs (AMD EPYC).", "CCSD(T) in a triple-zeta basis, and MP2 in a quadruple-zeta one, in the DFT code (7 atoms): 10 s on 4 vCPUs (AMD EPYC).", "search for the saddle point, with the learned potential OrbMol-v2 (12 atoms): 186 s on 4 vCPUs (AMD EPYC).", "PBE0-D3(BJ) saddle search and vibrations, in the DFT code (12 atoms): 500 s on 8 vCPUs (AMD EPYC)."]}